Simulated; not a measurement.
{"formula": "P3Te2O12", "space_group": "R-3", "property": "Bader charges", "method": {"name": "r²SCAN, with Bader's analysis of the density", "program": "our DFT code", "known_error": "In our tests on over 100 crystals, our DFT code's and VASP's mean charges of an element differed by 0.01 e in the median, and by about 0.3 e at most, in perchlorates, where our DFT code's match a calculation with all the electrons."}, "notes": ["Sites are numbered by element in the order of the structure's list, and are given only where an element's atoms differ by 0.05 e or more.", "A Bader charge is not an oxidation state: in a salt it's usually smaller, and in an alloy it also counts how the atoms share the space.", "Our own script averages the atoms' charges, and gives any maximum of the density on a bond between two like atoms of a non-metal or metalloid to those atoms.", "The values leave out spin–orbit coupling.", "The remaining notes are on the crystal's structure and ground state.", "r²SCAN can choose the wrong magnetic order, or give one to a crystal that really has none."], "caution": "The crystal's structure or ground state is in some doubt; see the notes after the results.", "values": {"mean_charges_e": {"P": 3.87, "Te": 2.82, "O": -1.44}, "charges_of_unlike_sites_e": {"Te1": 3.04, "Te2": 2.61, "O1": -1.48, "O2": -1.42, "O3": -1.43, "O4": -1.43}, "mean_basin_volumes_Å3": {"P": 2.9, "Te": 12.7, "O": 16.2}}, "structure": {"cell": {"a": 8.611, "c": 21.924}, "sites": [["P", "18f", 0.0021, 0.3023, 0.2536], ["Te", "6c", 0, 0, 0.1579], ["Te", "6c", 0, 0, 0.3623], ["O", "18f", 0.0185, 0.7596, 0.6814], ["O", "18f", 0.0341, 0.1945, 0.5799], ["O", "18f", 0.0772, 0.2285, 0.8938], ["O", "18f", 0.0856, 0.2134, 0.2126]], "relaxed_in": "r²SCAN", "starting_structure": "a calculated one from the Alexandria database"}, "ground_state": {"method": "r²SCAN", "program": "our DFT code", "energy_above_hull_meV_per_atom": 57, "magnetic_order": "ferromagnetic", "kind_of_order_is_decided_in_this_method": false}, "notes_on_the_results": {"notes": ["The basins leave out 3% of the cell, where the density is under 0.001 electrons per bohr³.", "The remaining notes are on the crystal's structure and ground state.", "The crystal's relaxation moved far from the starting structure.", "The magnetic order is undecided, since a rougher run with opposed spins, which are slight within the atomic spheres, ended near or below parallel spins and wasn't followed up.", "In r²SCAN, a gap as narrow as this crystal's is often half the real one, or less.", "By the formula's charges, its Te has a partly filled s shell, so in the real crystal those ions may split into two valences, and have no moments. In our tests the lowest forms of BaBiO₃, SrBiO₃ and BiO₂ had two Bi sites and no moments."]}, "run_times": {"this_property": ["Our DFT code, r²SCAN single point with Bader charges (34 atoms, 98 k-points, spin-polarised): 36 s on 16 vCPUs (AMD EPYC)."]}}